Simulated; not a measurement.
{"formula": "Pd3Pt12Cu", "space_group": "P4/mmm", "property": "orbital make-up of the electronic states", "method": {"name": "r²SCAN, with Löwdin's projections of the states", "program": "our DFT code", "known_error": "In our tests on 61 crystals, our DFT code and VASP agreed within 0.05 eV on a centre and 1 point on a share nine times in ten, but another choice of orbitals often changes a share by 10 to 60% of itself, and typically moves a centre by 0.1 eV, or by 0.3 for an early metal's d and 0.7 for a metal's p."}, "notes": ["Our DFT code projects the states on free atoms' orbitals, made orthogonal by Löwdin's method, and our own script averages over energy, so counts and shares are approximate.", "A shell's centre is the mean energy of the middle 80% of its filled states, over all its element's atoms, and its marks are the means around their 10% and 90% points. Its count includes its share of the bonds, so a formally empty shell has one too.", "Energies are from the Fermi level, and states are counted down to −12 eV. A shell may have gaps between its marks, so its centre is a mean and needn't be a level. Weight in a distant band can pull a mark far out, and the centre too.", "Densities of states are of both spins, and are converged to about 5%, except beside narrow peaks and in dips. Those at the Fermi level are averaged over about 0.1 eV, so beside a steep edge they take in its tail.", "The rest of the states lies in shells that aren't named, such as most elements' outer s, or in no orbital, as between the atoms. Most metals' empty p shells aren't projected on, so their neighbours' counts and shares take in part of that weight.", "These states are calculated without spin–orbit coupling, which would split Pt 5d."], "caution": "The crystal's structure or ground state is in some doubt; see the notes after the results.", "structure": {"cell": {"a": 3.909, "c": 15.68}, "sites": [["Pd", "1a", 0, 0, 0], ["Pd", "2g", 0, 0, 0.2521], ["Pt", "1c", 0.5, 0.5, 0], ["Pt", "1d", 0.5, 0.5, 0.5], ["Pt", "2h", 0.5, 0.5, 0.253], ["Pt", "4i", 0, 0.5, 0.1259], ["Pt", "4i", 0, 0.5, 0.3796], ["Cu", "1b", 0, 0, 0.5]], "relaxed_in": "r²SCAN", "starting_structure": "a calculated one from the Alexandria database"}, "values": {"filled_shells": {"Pd 4d": {"electrons_per_atom": 9.2, "centre_eV": -2.84, "lower_mark_eV": -5.6, "upper_mark_eV": -0.5}, "Pt 5d": {"electrons_per_atom": 8.9, "centre_eV": -3.33, "lower_mark_eV": -5.9, "upper_mark_eV": -0.6}, "Cu 3d": {"electrons_per_atom": 9.7, "centre_eV": -2.17, "lower_mark_eV": -4.0, "upper_mark_eV": -0.8}}, "states_at_the_fermi_level_per_eV_per_atom": 1.42, "mean_states_per_eV_per_atom_in_ranges_from_the_fermi_level": {"−1.5 to 0 eV": 1.42, "−0.3 to 0 eV": 1.55, "0 to 0.3 eV": 1.16, "0 to 1.5 eV": 0.53}, "shares_at_the_fermi_level_percent": {"Pt 5d": 73, "Pd 4d": 21, "Cu 3d": 1, "the rest": 5}, "states_at_the_fermi_level_per_eV_per_atom_of_its_element": {"Pd 4d": 1.6, "Pt 5d": 1.38, "Cu 3d": 0.29}}, "ground_state": {"method": "r²SCAN", "program": "our DFT code", "energy_above_hull_meV_per_atom": 1, "magnetic_order": "ferromagnetic", "kind_of_order_is_decided_in_this_method": false}, "notes_on_the_results": {"notes": ["Within 1.5 eV of the Fermi level the density of states, per eV and atom and averaged over about 0.1 eV, is highest (1.64) at −0.30 eV. Within 1.5 eV of the Fermi level it is lowest (0.23) at +0.90 eV.", "The remaining notes are on the crystal's structure and ground state.", "The magnetic order is undecided, since the lowest states are too close to rank with confidence. DFT often gives a metal weak moments that the real one lacks, so this one's may not be real.", "The moments vanish in a run with spin–orbit coupling, so the magnetic order that is given may exist only without it."]}, "run_times": {"this_property": ["Our DFT code, r²SCAN single point with density of states, 2 runs (16 atoms, 1,445-point k-mesh for the density of states, spin-polarised): 55 s (243 k-points) and 2.2 min (784 k-points) on 16 vCPUs (AMD EPYC)."]}}